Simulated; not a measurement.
{"formula": "K2CrOF5", "space_group": "Cmcm", "property": "magnetic ground state among collinear orders", "method": {"name": "r²SCAN+U (U = 1 eV on Cr)", "program": "dft", "known_error": "On oxides and halides with a U in our tests, it told rightly whether a magnet has a net moment or is an antiferromagnet in 158 of 184, missed measured ordered moments by 0.3 μB on average, and gave an order to 10 of 11 that really have none. Its competing phases and elements may have used one too. Put on one zero, their energies agreed within 0.13 meV per atom in nine of ten, but about one magnetic run in fifty ended in another state."}, "notes": ["The moments are spins alone, and a site's is that within a sphere whose radius is about 0.4 of its atom's shortest bond.", "In our tests on five chlorides and bromides, the gap in r²SCAN with a U was up to 1.5 eV too narrow. We have tested no fluoride, whose gap may be several eV too narrow."], "caution": "Some of these results are doubtful; see the notes after them.", "structure": {"cell": {"a": 8.482, "b": 7.763, "c": 8.202}, "sites": [["K", "8e", 0.217, 0, 0], ["Cr", "4c", 0, 0.2928, 0.25], ["O", "4c", 0, 0.4945, 0.25], ["F", "4c", 0, 0.0427, 0.25], ["F", "8f", 0, 0.2665, 0.0269], ["F", "8g", 0.2161, 0.265, 0.25]], "relaxed_in": "r²SCAN+U (U = 1 eV on Cr)", "starting_structure": "a calculated one from the Materials Project"}, "values": {"magnetic_order": "antiferromagnetic", "kind_of_order_is_decided_in_this_method": false, "net_moment_μB_per_formula_unit": 0.0, "site_moments_μB": {"Cr": [0.9, -0.9], "O": [0.24, -0.24]}, "list_of_orders": [{"order": "the ground state's order (spins opposed in all of the Cr–Cr pairs at 5.21 Å and none at 5.75 Å)", "energy_meV_per_magnetic_atom": -0.2}, {"order": "spins opposed in none of the Cr–Cr pairs at 5.21 Å and all at 5.75 Å", "energy_meV_per_magnetic_atom": -0.1}, {"order": "spins opposed in half of the Cr–Cr pairs at 5.21 Å and none at 5.75 Å", "energy_meV_per_magnetic_atom": -0.1}, {"order": "spins opposed in all of the Cr–Cr pairs at 5.21 Å and half at 5.75 Å", "energy_meV_per_magnetic_atom": -0.1}, {"order": "parallel spins", "energy_meV_per_magnetic_atom": 0}]}, "ground_state": {"method": "r²SCAN+U", "program": "dft", "energy_above_hull_meV_per_atom": 52}, "notes_on_the_results": {"notes": ["By their coarse meshes of k-points, the list's energies can be several meV off.", "The lowest orders that were compared lie within 1 meV per magnetic atom of each other, so in this method the crystal would order only below about 10 K, if at all, unless other pairs of spins couple more strongly.", "The crystal's relaxation began in space group C2/c with 18 atoms in the primitive cell, and ended within 0.03 Å of the higher symmetry of space group Cmcm.", "The magnetic order is undecided, since the lowest states are too close to rank with confidence. One of them has a net moment of 1.0 μB per formula unit, and the values are for another. Spins are opposed in all of the Cr–Cr pairs at 5.21 Å and in none at 5.75 Å. The spins form alternating (001) layers, 4.1 Å apart.", "This is the lowest state found from 15 collinear starts. The list's distances and energies, per Cr, are from rougher runs with fewer k-points, on the structure relaxed from parallel spins. With the two compared states relaxed and with the full k-points, this state lies 0.2 meV per Cr below parallel spins. The gap depends on the order: in r²SCAN+U and on the same k-points, another state, with a net moment of 1.0 μB per formula unit, has a gap that is 0.18 eV narrower. The list leaves out further states, from −0.1 up.", "The electrons with a U may settle in several states, and this is the lowest that a search found in this cell."]}}